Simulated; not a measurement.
{"formula": "Cs3Bi2F9", "space_group": "P321", "property": "relaxed structure and formation energy", "method": {"name": "r²SCAN", "program": "dft", "known_error": "On oxides and halides in our tests, it missed measured formation enthalpies by 0.07 eV per atom and volumes by 1% on average. Its competing phases and elements may have used any of our builds. Put on one zero, their energies agreed within 0.13 meV per atom in nine of ten, but about one magnetic run in fifty ended in another state."}, "notes": ["A learned potential took the relaxation's first steps, and DFT finished it. No distortion of lower symmetry was looked for, except any that an order of spins or orbitals brings, so the crystal may be unstable against one.", "The values with spin–orbit coupling rest on a further run, with no atom moved. All the others leave it out. In our tests on four compounds of Pb, formation energies lay 0.12 eV per atom below measured enthalpies on average without the coupling, and 0.03 below with it.", "The hull is built from a list of measured and predicted phases of these elements, in the same method. Most of those were relaxed by a learned potential and then loosely by DFT, which in a few left the potential's cell as it was.", "Without spin–orbit coupling, which lowers free atoms of Tl, Pb, Bi and Po, the cohesive energy is too high.", "A label such as Cs1 counts that element's sites, in the structure's order.", "The formation energy is relative to bcc Cs, rhombohedral Bi and F₂ molecules.", "Our list of phases has no other structure of this formula, so none was compared.", "Without spin–orbit coupling, the gap in r²SCAN of a compound of Pb, Bi or Po can be far wider than the real one, as it is in PbTe and Bi₂Te₃.", "With spin–orbit coupling a gap in r²SCAN is usually too narrow, so it needn't be nearer the real one than the gap without."], "structure": {"cell": {"a": 7.107, "c": 8.028}, "sites": [["Cs", "1a", 0, 0, 0], ["Cs", "2d", "1/3", "2/3", 0.3727], ["Bi", "2d", "1/3", "2/3", 0.8653], ["F", "3e", 0.4095, 0, 0], ["F", "6g", 0.124, 0.7148, 0.7021]], "relaxed_in": "r²SCAN", "before_relaxation": {"source": "a calculated one, made by putting other elements into a structure from the Materials Project or the Crystallography Open Database and relaxing it with the learned potential PET-OMat", "space_group": "P321", "cell": {"a": 6.989, "c": 8.636}, "sites": [["Cs", "1a", 0, 0, 0], ["Cs", "2d", "1/3", "2/3", 0.3826], ["Bi", "2d", "1/3", "2/3", 0.8566], ["F", "3e", 0.427, 0, 0], ["F", "6g", 0.1196, 0.7248, 0.7044]]}}, "values": {"formation_energy_eV_per_atom": -2.759, "energy_above_hull_meV_per_atom": 37, "cohesive_energy_eV_per_atom": 3.8, "band_gap_eV": 5.06, "gap_is_direct": false, "least_direct_gap_eV": 5.18, "density_g_per_cm3": 4.67, "volume_Å3_per_atom": 25.08, "magnetic_order": "none", "formation_energy_with_spin_orbit_eV_per_atom": -2.681, "band_gap_with_spin_orbit_eV": 3.91, "least_direct_gap_with_spin_orbit_eV": 3.96, "dimensions_of_bonding": 3, "is_polar": false, "nearest_neighbours_Å": {"Bi–F": 2.13, "Cs–F": 2.91}, "neighbours": {"Cs1": "9 F (3 at 2.91 and 6 at 3.52 Å) [3 more F at 4.20 Å]", "Cs2": "9 F (3 at 3.08, 3 at 3.14 and 3 at 3.68 Å) [3 more F at 4.20 Å]", "Bi": "6 F (3 at 2.13 and 3 at 2.41 Å)", "F1": "2 Bi at 2.41 Å (149° apart) and 3 Cs (1 at 2.91 and 2 at 3.68 Å)", "F2": "1 Bi at 2.13 Å and 3 Cs (1 at 3.08, 1 at 3.14 and 1 at 3.52 Å)"}, "shortest_distances_of_other_pairs_Å": {"Cs–Bi": 3.95}, "lowest_mixture_of_other_formulas": [{"formula": "Cs2BiF5", "space_group": "Pnma", "share_of_atoms": 0.571, "formation_energy_eV_per_atom": -2.817, "structure_is_by_analogy": true}, {"formula": "CsBiF4", "space_group": "P2_1/c", "share_of_atoms": 0.429, "formation_energy_eV_per_atom": -2.768, "structure_is_by_analogy": true}], "energy_above_that_mixture_meV_per_atom": 37}, "notes_on_the_results": {"notes": ["Through its 6 F, Bi shares corners with 3 Bi (Bi–F–Bi 149°). That count leaves out Cs.", "No moments survive from a start with parallel spins.", "The band gap is indirect, from Γ to K. The least direct gap lies at Γ."]}, "run_times": {"relaxation_and_ground_state": ["The learned potential PET-MAD, first guess at the structure, which DFT may not use (14 atoms): 13 s on 4 vCPUs (AMD EPYC).", "r²SCAN single point, 3 runs (14 atoms): from 9 s (18 k-points) to 22 s (135 k-points) on 4 vCPUs, summing to 46 s.", "r²SCAN relaxation (14 atoms, 36 k-points, 7 steps): 19 s on 4 vCPUs (AMD EPYC).", "r²SCAN single point with band energies, 2 runs (14 atoms, 36 k-points): 13 s (bands at 7 k-points) and 17 s (bands at 25 k-points) on 4 vCPUs (AMD EPYC).", "r²SCAN+SOC single point with band energies, 2 runs (14 atoms, 18 k-points): 10 s (with a search for the band edges over many further k-points) and 20 s (bands at 10 k-points) on 16 vCPUs.", "Together these used 15 vCPU-minutes."]}}